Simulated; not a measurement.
{"formula": "ErCoIn5", "space_group": "P4/mmm", "property": "orbital make-up of the electronic states", "method": {"name": "r²SCAN, with Löwdin's projections of the states", "program": "our DFT code", "known_error": "In our tests on 61 crystals, our DFT code and VASP agreed within 0.05 eV on a centre and 1 point on a share nine times in ten, but another choice of orbitals often changes a share by 10 to 60% of itself, and typically moves a centre by 0.1 eV, or by 0.3 for an early metal's d and 0.7 for a metal's p."}, "notes": ["Our DFT code projects the states on free atoms' orbitals, made orthogonal by Löwdin's method, and our own script averages over energy, so counts and shares are approximate.", "A shell's centre is the mean energy of the middle 80% of its filled states, over all its element's atoms, and its marks are the means around their 10% and 90% points. Its count includes its share of the bonds, so a formally empty shell has one too.", "Energies are from the Fermi level, and states are counted down to −12 eV, or −17 for Er 5d, In 5s and In 5p. A shell may have gaps between its marks, so its centre is a mean and needn't be a level. Weight in a distant band can pull a mark far out, and the centre too.", "Densities of states are of both spins, and are converged to about 5%, except beside narrow peaks and in dips. Those at the Fermi level are averaged over about 0.1 eV, so beside a steep edge they take in its tail.", "The rest of the states lies in shells that aren't named, such as most elements' outer s, or in no orbital, as between the atoms. Most metals' empty p shells aren't projected on, so their neighbours' counts and shares take in part of that weight.", "The d shell of Er is wide enough to take in part of the neighbours' states, so its weight in the filled states and at the Fermi level can be too high.", "These states are calculated without spin–orbit coupling, which would split In 5p.", "The remaining notes are on the crystal's structure and ground state.", "Er is calculated as trivalent, with its 4f electrons held in the core, so their moment and levels are left out. Its PAW file is pslibrary's, regenerated with an added f projector that was set by agreement with VASP.", "r²SCAN puts the magnetic metals Cr, Fe and Co too low in energy beside many of their compounds, so one that has been made can seem unstable, most of all where that element is among its competing phases."], "values": {"filled_shells": {"Er 5d": {"electrons_per_atom": 2.5, "centre_eV": -2.55, "lower_mark_eV": -6.4, "upper_mark_eV": -0.6}, "Co 3d": {"electrons_per_atom": 8.0, "centre_eV": -1.36, "lower_mark_eV": -2.6, "upper_mark_eV": -0.6}, "In 5s": {"electrons_per_atom": 1.1, "centre_eV": -5.93, "lower_mark_eV": -9.0, "upper_mark_eV": -2.5}, "In 5p": {"electrons_per_atom": 2.0, "centre_eV": -3.49, "lower_mark_eV": -7.7, "upper_mark_eV": -0.9}}, "states_at_the_fermi_level_per_eV_per_atom": 0.32, "mean_states_per_eV_per_atom_in_ranges_from_the_fermi_level": {"−1.5 to 0 eV": 0.76, "−0.3 to 0 eV": 0.34, "0 to 0.3 eV": 0.33, "0 to 1.5 eV": 0.43}, "shares_at_the_fermi_level_percent": {"In 5p": 41, "Co 3d": 31, "Er 5d": 16, "In 5s": 8, "the rest": 3}, "states_at_the_fermi_level_per_eV_per_atom_of_its_element": {"Er 5d": 0.36, "Co 3d": 0.69, "In 5s": 0.035, "In 5p": 0.18}}, "structure": {"cell": {"a": 4.529, "c": 7.407}, "sites": [["Er", "1a", 0, 0, 0], ["Co", "1b", 0, 0, 0.5], ["In", "1c", 0.5, 0.5, 0], ["In", "4i", 0, 0.5, 0.3062]], "relaxed_in": "r²SCAN", "starting_structure": "a calculated one from the Materials Project"}, "ground_state": {"method": "r²SCAN", "program": "our DFT code", "energy_above_hull_meV_per_atom": 1, "magnetic_order_without_4f_moments": "none"}, "notes_on_the_results": {"notes": ["Within 1.5 eV of the Fermi level the density of states, per eV and atom and averaged over about 0.1 eV, is highest (1.78) at −1.10 eV. It stays above half of that from −1.28 to −0.93 eV. Within 1.5 eV of the Fermi level it is lowest (0.32) at the Fermi level."]}, "run_times": {"this_property": ["Our DFT code, r²SCAN single point with density of states (7 atoms, 320 k-points, 2,025-point k-mesh for the density of states): 35 s on 4 vCPUs (AMD EPYC)."]}}